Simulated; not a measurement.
{"formula": "CaGeSiO5", "space_group": "C2/c", "property": "point defect", "of": {"defect": "F on O's site", "site": ["O", "4e", 0, 0.0714, 0.25]}, "method": {"name": "HSE06 supercell at one k-point, with the atoms held where r²SCAN left them after a search in PBEsol, and corrected for its size", "program": "VASP 6.6.1, with our DFT code for the band gap and the permittivities, and pydefect 0.10.1 for the correction"}, "notes": ["Only the nearest neighbours are listed, so longer bonds may be left out.", "The remaining notes are on the crystal's structure and ground state.", "The gap in r²SCAN is typically 20 to 30% too narrow, by our tests."], "caution": "Some of these results are doubtful; see the notes after them.", "structure": {"cell": {"a": 6.483, "b": 8.606, "c": 6.767, "beta": 113.52}, "sites": [["Ca", "4e", 0, 0.3326, 0.25], ["Ge", "4a", 0, 0, 0], ["Si", "4e", 0, 0.6843, 0.25], ["O", "4e", 0, 0.0714, 0.25], ["O", "8f", 0.1014, 0.2063, 0.6121], ["O", "8f", 0.1887, 0.433, 0.9148]], "relaxed_in": "r²SCAN", "starting_structure": "a calculated one from the Open Quantum Materials Database"}, "values": {"host_band_gap_eV": 5.72, "stable_charges": [1, -1], "transition_levels": [{"charges": "+1/-1", "above_valence_band_eV": 4.7, "below_conduction_band_eV": 1.03}]}, "ground_state": {"method": "r²SCAN", "program": "our DFT code", "energy_above_hull_meV_per_atom": 0, "magnetic_order": "none"}, "notes_on_the_results": {"notes": ["Charges from +1 to −1 were calculated, in a supercell of 80 atoms whose images lie 9.6 Å apart. There, at one mean-value k-point, away from Γ, VASP relaxed 13 defect structures with PBEsol, and then, with r²SCAN, the best at each charge that the defect held. A relaxation stops, often at its first step in the second functional, once it is predicted to gain under 4 meV more in the first or 8 meV in the second, and that gain is counted. One that runs out of steps may have up to 50 meV left. The size correction (after Kumagai and Oba) uses a static permittivity of 9.5 to 11.9 by axis. Of three sites it is on the one that is lowest at a charge of +1, by 0.21 and 0.64 eV in PBEsol. Its other charges were started only there, and on another site its levels may differ.", "VASP then ran HSE06 on three of the defect's structures and on the perfect cell, with the atoms held. Those are the states that were stable in r²SCAN or might become so, and the hybrid hasn't tested any other charge. The valence-band top is the perfect cell's highest level, moved by r²SCAN's step from its k-point to the true top, and the gap of 5.7 eV is HSE06's by our DFT code.", "As the Fermi level rises through the gap, the defect's charge goes from +1 to −1. (+1/−1) lies 4.70 eV above the valence-band top and 1.03 eV below the conduction-band bottom. It takes more than one electron at once (negative U), and there the charge 0 lies 0.36 eV higher.", "Counting from the valence-band top, the study from r²SCAN's energies, in the same gap, has (+1/0) at 4.37 eV; (0/−1) unsettled at 5.03 eV. That study's energy at a charge of 0 isn't plain r²SCAN's, whose self-interaction tends to spread a carrier. The trapped electron's energy is taken from its orbital, as calculated in the same structure without that carrier. Not all of that study's levels are settled.", "At a charge of +1, it has 2 Ge at 1.94 Å and 1 Ca at 2.32 Å, where O had 2 Ge at 1.80 Å and 1 Ca at 2.25 Å. At a charge of −1, it has 1 Ge at 1.79 Å and 1 Ca at 2.19 Å, where O had 2 Ge at 1.80 Å and 1 Ca at 2.25 Å (of which 1 Ge is now 2.28 Å away), and lies 0.4 Å off the site.", "With self-interaction taken out, the study in r²SCAN traps an electron 1.35 eV from the conduction-band bottom, at a charge of 0. Methods can differ by half an eV or more on such a carrier, even on one structure.", "HSE06 often makes so wide a gap too narrow, by a few tenths of an eV or, in the widest, by over 2 eV, so levels may lie further from one edge or both than is given, and one just inside the true gap may be missed."], "on_the_method": {"known_error": "Twenty donors' levels were 0.13 eV from measured ones on average, but the eight deeper than 0.1 eV were 0.3 off and the worst 1.2."}}, "run_times": {"this_property": ["Our DFT code, r²SCAN single point (16 atoms, 63 k-points): 8 s on 4 vCPUs (AMD EPYC).", "Our DFT code, HSE06 single point with band energies (16 atoms, 30 k-points, bands at 1 k-point): 46 s on 16 vCPUs (AMD EPYC).", "Our DFT code, r²SCAN single point with band energies (16 atoms, 135 k-points, bands at 4 k-points): 15 s on 4 vCPUs (AMD EPYC).", "Our DFT code, r²SCAN DFPT Γ-point phonons, permittivity and Born charges with their ground state (16 atoms, 63 k-points, further k-points of its own for the field's response): 18 s on 16 vCPUs (AMD EPYC).", "pydefect, finite-size charge corrections, 17 runs: 2 to 3 s each on 4 vCPUs, summing to 41 s.", "Its runs, timed or not, include those on the perfect crystal, and the semilocal search for the defect's structures."]}}